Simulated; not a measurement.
{"formula": "Sr2CePtO6", "space_group": "C2/m", "property": "relaxed structure and formation energy", "method": {"name": "r²SCAN", "program": "our DFT code", "known_error": "On oxides and halides in our tests, it missed measured formation enthalpies by 0.07 eV per atom and volumes by 1% on average. Its competing phases and elements may have used any of our builds. Put on one zero, their energies agreed within 0.13 meV per atom in nine of ten, but about one magnetic run in fifty ended in another state."}, "notes": ["A learned potential took the relaxation's first steps, and DFT finished it. No distortion of lower symmetry was looked for, except any that an order of spins or orbitals brings, so the crystal may be unstable against one.", "The values with spin–orbit coupling rest on a further run, with no atom moved. All the others leave it out. In our tests on six compounds, our DFT code and VASP differed by 0.01 eV per atom on average in the coupling's effect on the formation energy.", "The hull is built from a list of measured and predicted phases of these elements, in the same method. Most of those were relaxed by a learned potential and then loosely by DFT, which in a few left the potential's cell as it was.", "In our tests the cohesive energies of 22 transition metals missed by 0.4 eV per atom on average, and a compound carries its elements' errors in proportion.", "A label such as O1 counts that element's sites, in the structure's order.", "The formation energy is relative to fcc Sr (ferromagnetic in r²SCAN, unlike the real metal; the moments lower that metal by about 8 meV per Sr atom), fcc Ce, fcc Pt and O₂ molecules.", "In our tests on compounds of Rh, Ir, Pd, Pt or Au with oxygen or a halogen, the gap in r²SCAN was typically 30 to 50% narrower than HSE06's, which may itself be too wide.", "With spin–orbit coupling a gap in r²SCAN is usually too narrow, so it needn't be nearer the real one than the gap without."], "values": {"formation_energy_eV_per_atom": -2.607, "energy_above_hull_meV_per_atom": 6, "cohesive_energy_eV_per_atom": 5.64, "band_gap_eV": 1.67, "gap_is_direct": true, "least_direct_gap_eV": 1.67, "density_g_per_cm3": 7.12, "volume_Å3_per_atom": 14.15, "magnetic_order": "none", "formation_energy_with_spin_orbit_eV_per_atom": -2.62, "band_gap_with_spin_orbit_eV": 1.46, "least_direct_gap_with_spin_orbit_eV": 1.46, "dimensions_of_bonding": 3, "is_polar": false, "nearest_neighbours_Å": {"Pt–O": 2.01, "Ce–O": 2.21, "Sr–O": 2.55}, "neighbours": {"Sr": "12 O at 2.55 to 3.38 Å [distorted SrO₁₂ cuboctahedron]", "Ce": "6 O at 2.21 Å [CeO₆ octahedron, angles 86 to 94°]", "Pt": "6 O (4 at 2.01 and 2 at 2.02 Å) [PtO₆ octahedron]", "O1": "1 Pt at 2.02 Å, 1 Ce at 2.21 Å and 3 Sr (1 at 2.55 and 2 at 2.96 Å)", "O2": "1 Pt at 2.01 Å, 1 Ce at 2.21 Å and 4 Sr (2 at 2.62 to 2.65 and 2 at 3.17 to 3.29 Å)"}, "shortest_distances_of_other_pairs_Å": {"Sr–Pt": 3.53, "Sr–Ce": 3.56}, "lowest_mixture_of_other_formulas": [{"formula": "Sr4PtO6", "space_group": "R-3c", "share_of_atoms": 0.367, "formation_energy_eV_per_atom": -2.488, "structure_is_from": "the Materials Project"}, {"formula": "SrPtO3", "space_group": "Cmcm", "share_of_atoms": 0.333, "formation_energy_eV_per_atom": -1.721, "structure_is_by_analogy": true}, {"formula": "CeO2", "space_group": "Fm-3m", "share_of_atoms": 0.3, "formation_energy_eV_per_atom": -3.718, "structure_is_from": "the Materials Project"}], "energy_above_that_mixture_meV_per_atom": -5}, "structure": {"cell": {"a": 10.041, "b": 5.819, "c": 5.914, "beta": 125}, "sites": [["Sr", "4i", 0.2456, 0, 0.7338], ["Ce", "2a", 0, 0, 0], ["Pt", "2d", 0, 0.5, 0.5], ["O", "4i", 0.2632, 0, 0.1808], ["O", "8j", 0.0455, 0.2599, 0.3088]], "relaxed_in": "r²SCAN", "before_relaxation": {"source": "a calculated one, made by putting other elements into a structure from the Materials Project or the Crystallography Open Database and relaxing it with the learned potential PET-OMat", "space_group": "C2/m", "cell": {"a": 10.16, "b": 5.875, "c": 5.93, "beta": 125.19}, "sites": [["Sr", "4i", 0.2473, 0, 0.7356], ["Ce", "2a", 0, 0, 0], ["Pt", "2d", 0, 0.5, 0.5], ["O", "4i", 0.2623, 0, 0.1806], ["O", "8j", 0.0455, 0.2598, 0.3081]]}}, "notes_on_the_results": {"notes": ["Through its 12 O, Sr shares faces with 6 Sr, 4 Ce and 4 Pt, and corners with 12 Sr. Through its 6 O, Ce shares faces with 8 Sr, and corners with 6 Pt. Through its 6 O, Pt shares faces with 8 Sr, and corners with 6 Ce.", "The crystal lies 6 meV per atom above another structure of this formula, one from Alexandria in space group P2_1/c. That structure has a formation energy of −2.613 eV per atom and 14.1 Å³ per atom, and is listed with 20 atoms in its primitive cell. On its own mesh of k-points, that structure's gap is 1.7 eV in r²SCAN.", "No moments survive from a start with parallel spins.", "The band gap is direct, at the zone-boundary point k = (1, 0, 0). The conduction bands are as low at the zone-boundary point k = (1, 0, −0.5), to within 0.01 eV. Here k is in the reciprocal axes of the conventional cell."]}, "run_times": {"relaxation_and_ground_state": ["Our DFT code, r²SCAN single point, 3 runs (10 atoms): from 4 s (48 k-points) to 28 s (300 k-points) on 4 vCPUs, summing to 45 s.", "Our DFT code, r²SCAN relaxation (10 atoms, 4×4×4 k-mesh, 5 steps): 10 s on 4 vCPUs (Intel Xeon 6975P-C).", "Our DFT code, r²SCAN single point with band energies, 2 runs (10 atoms, 4×4×4 k-mesh): 18 s (bands at 62 k-points) and 19 s (bands at 135 k-points) on 4 vCPUs (Intel Xeon 6975P-C).", "Our DFT code, r²SCAN+SOC single point with band energies, 2 runs (10 atoms, 48 k-points): 15 s (bands at 11 k-points) and 55 s (with a search for the band edges over many further k-points) on 4 vCPUs (Intel Xeon).", "Together these used 11 vCPU-minutes."]}}